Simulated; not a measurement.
{"material": "amorphous SiO₂/largely crystalline HfO₂ with an oxide layer of 50% C and 50% Sr", "family": "dipole layers between amorphous silica and largely crystalline hafnia", "design": {"dopant": "C", "codopant": "Sr", "share": 50}, "added_cations_1e14_per_cm2": {"C": 3.63, "Sr": 3.63}, "method": "Learned potentials made this structure. NEP89 quenched the two films, and PET-MAD relaxed them, and then, with every mass set to 25 u, melted the middle of the stack at 5000 K, held it at 3200 K for 4.5 ps, cooled it to 1400 K in 9 ps and then to 100 K, and relaxed it. r²SCAN at 500 eV (PAW, Γ point, dipole correction) then relaxed it for up to 12 steps, towards 0.12 eV/Å. Atoms tagged 0 stayed where the potentials put them, and those tagged 2 moved as one body. The undoped stacks' and crystalline oxides' values were calculated beforehand in the DFT code, with the same PAW files. A threshold shift is the vacuum step of a blank, which is the same stack with a layer of HfO₂, less this stack's. In trials with C alone, no chain of bonds joined the silica to the hafnia in 12 of 16 cells. The shift of such a cell is that of two separate faces with the oxide between them, and not of a bonded gate stack. About half of the carbon was free CO₂.", "check_against_measurements": "This method missed its check: for six elements, differences between mean shifts were 0.32 V off, where 0.25 was allowed and predicting no change gives 0.44. That supports a large change's direction, and not its size. The other quantities are unchecked. No measured shift was compared for C. Measured with Sr alone, in other stacks: the most negative of five caps of unknown dose (Kirsch et al., Applied Physics Letters, 2008), whose shifts were 0.25 to 0.6 V in size (Sivasubramani et al., VLSI Symposium 2007).", "limits": "There is no silicon channel, gate metal or fixed charge, and the layer was put at the interface by hand. The potentials have no explicit long-range electrostatics. PET-MAD's energies favour large dipoles more than r²SCAN's do, so it probably exaggerates differences between layers. The slab's free faces can set its gap. The melt's height is fixed by an assumed volume for each oxide, which the added thickness mostly repeats.", "note": "This is one small glass. Its step scatters from glass to glass by 0.6 to 1.2 V, depending on the layer, so only the mean of many is a prediction. A state's shares are as the DFT code divides it among the atoms, and another division would give other shares.", "zero_of_the_shifts": "The blank only adds HfO₂ to HfO₂, which should shift nothing, yet its vacuum step lies 0.26 ± 0.05 V from that of the stack with no layer, for an unknown cause. So the zero of these shifts is unsure by about that much, and those from the blank were mostly more negative than the measured ones.", "threshold_shift_of_all_cells_V": {"mean": -0.908, "standard_error": 0.102, "cells": 125, "mean_from_the_stack_with_no_layer": -0.639}, "r2SCAN": {"vacuum_step_hafnia_less_silica_eV": -1.045, "slab_gap_eV": 4.18, "highest_filled_state_shares": {"O": 0.96, "Si": 0.0, "Hf": 0.01, "Sr": 0.02, "C": 0.01}, "lowest_empty_state_shares": {"O": 0.4, "Si": 0.0, "Hf": 0.6, "Sr": 0.0, "C": 0.0}, "threshold_shift_V": 0.498, "largest_force_left_eV_per_angstrom": 0.147, "dopants": {"C": {"effective_coordination_number": 2.7, "oxygen_bond_angstrom": 1.253, "share_of_its_oxygens_on_Si": 0.18, "share_of_its_oxygens_on_Hf": 0.27}, "Sr": {"effective_coordination_number": 5.36, "oxygen_bond_angstrom": 2.524, "share_of_its_oxygens_on_Si": 0.29, "share_of_its_oxygens_on_Hf": 0.53}}, "Si_O_Si_bridges": 44, "oxygens_on_one_Si": 8, "O_O_bonds": 0}, "structure_from_the_learned_potentials": {"cell_angstrom": [10.5, 10.5, 30.0], "elements": "O O Si Si O O O O O Si O O O Si Si Si O O Si O Si O O Si O Si O Si O O O O O O O Si Si O Si O Si Si Si O O O Si Si O Si O O O O Si O O Si O O O O O O Si O O O O O Si O Hf O O O O Hf Hf Hf O O O O O Hf O Hf O Hf O O O O Hf Hf O O Hf O O O Hf Hf Hf O O O O Hf O O Hf O O Hf Hf O O O O O O O O Hf O Hf O O O O Hf O O O Hf Hf O Hf O O Hf O O O O Sr C O O O Sr Sr C O Sr O O C O O O C", "tags": "01011100010100111110101100111011011000000010000101000001101110110101001122121222111121212111222212121112122211222112112212211112111212212221121211111111111111111111", "positions_angstrom": [[4.548, 9.423, 6.4], [9.775, 3.726, 9.43], [1.286, 8.733, 9.009], [0.554, 0.882, 10.11], [3.891, 1.422, 11.24], [5.887, 2.52, 12.505], [8.358, 1.677, 8.57], [8.595, 7.397, 7.864], [8.01, 4.345, 7.675], [4.827, 6.776, 10.289], [7.079, 8.586, 5.911], [9.798, 0.201, 11.1], [4.397, 6.359, 8.787], [4.321, 5.8, 7.291], [5.988, 8.89, 12.015], [1.348, 1.954, 17.178], [8.89, 8.833, 9.753], [8.136, 5.855, 12.697], [9.383, 6.22, 11.696], [0.946, 1.65, 8.552], [9.367, 7.403, 9.213], [2.76, 8.645, 8.322], [5.954, 1.502, 9.801], [3.126, 4.604, 11.053], [8.089, 6.135, 5.684], [7.242, 4.876, 6.331], [7.552, 9.366, 11.878], [4.462, 2.214, 9.899], [1.833, 0.4, 17.3], [6.336, 0.711, 5.428], [5.184, 8.355, 10.666], [1.81, 4.481, 10.05], [6.229, 2.314, 7.468], [5.277, 10.203, 12.646], [3.591, 6.189, 11.153], [0.662, 1.818, 6.942], [0.393, 9.435, 6.334], [3.767, 2.085, 8.402], [6.037, 2.273, 5.87], [2.039, 2.406, 6.366], [8.977, 3.139, 8.139], [6.831, 1.205, 8.468], [4.688, 1.244, 12.675], [0.237, 0.528, 6.036], [6.647, 10.227, 7.847], [4.456, 2.57, 5.729], [3.451, 2.866, 6.985], [9.055, 9.24, 11.287], [1.895, 8.942, 5.893], [0.425, 3.841, 10.567], [9.952, 2.892, 6.857], [6.951, 3.549, 5.359], [3.434, 4.455, 7.267], [9.718, 8.455, 5.741], [8.378, 7.651, 6.276], [0.376, 2.358, 15.979], [0.702, 2.256, 11.015], [3.227, 8.516, 6.748], [9.765, 7.841, 11.982], [10.368, 4.903, 11.762], [4.084, 1.604, 14.097], [3.613, 6.975, 6.42], [5.846, 4.7, 13.054], [6.187, 6.01, 10.811], [6.135, 9.835, 6.35], [8.86, 6.223, 10.168], [0.512, 7.299, 9.186], [2.773, 4.04, 12.464], [0.296, 9.447, 7.948], [5.799, 5.492, 6.724], [6.547, 6.048, 12.383], [1.427, 9.958, 10.111], [1.43, 0.126, 23.112], [5.265, 8.88, 22.633], [6.405, 7.111, 21.038], [0.062, 0.13, 24.585], [8.605, 2.261, 19.736], [9.267, 1.876, 24.212], [1.429, 7.126, 23.111], [9.267, 8.874, 24.215], [2.632, 3.017, 17.128], [7.424, 3.495, 17.114], [1.213, 0.177, 20.839], [3.9, 7.128, 20.64], [5.31, 7.129, 24.591], [2.51, 7.066, 19.068], [8.122, 0.126, 24.64], [2.482, 3.722, 19.137], [2.542, 1.876, 22.828], [10.437, 5.478, 20.54], [6.373, 5.564, 18.976], [6.104, 1.904, 18.937], [0.063, 7.129, 24.585], [8.122, 3.627, 24.639], [4.014, 8.875, 24.216], [6.679, 7.126, 23.117], [3.364, 1.798, 19.213], [0.015, 5.382, 22.627], [7.528, 0.352, 19.222], [7.79, 1.876, 22.828], [9.195, 10.455, 20.417], [6.438, 0.24, 20.981], [4.997, 5.392, 20.488], [1.43, 3.626, 23.111], [5.117, 8.832, 20.481], [8.121, 7.125, 24.641], [5.31, 0.128, 24.589], [7.791, 5.377, 22.828], [3.796, 8.829, 18.81], [4.892, 1.88, 20.578], [7.793, 8.876, 22.829], [5.311, 3.628, 24.591], [4.014, 5.376, 24.217], [0.768, 2.282, 18.72], [0.905, 3.598, 20.924], [4.015, 1.875, 24.218], [2.581, 10.397, 19.218], [1.194, 5.38, 18.993], [0.015, 8.881, 22.628], [5.264, 5.381, 22.633], [1.225, 7.099, 20.896], [0.062, 3.628, 24.583], [2.869, 3.627, 24.639], [1.252, 8.808, 19.013], [4.345, 3.786, 10.27], [7.396, 3.731, 19.02], [3.793, 3.699, 20.743], [6.679, 0.125, 23.117], [3.96, 10.492, 20.776], [9.135, 7.11, 21.005], [3.697, 5.34, 18.807], [2.87, 0.126, 24.639], [10.289, 8.748, 20.419], [0.015, 1.881, 22.626], [2.543, 8.877, 22.825], [6.715, 8.891, 19.182], [9.266, 5.376, 24.213], [6.678, 3.627, 23.117], [5.263, 1.882, 22.633], [10.359, 1.741, 20.488], [10.366, 6.432, 16.218], [2.869, 7.126, 24.638], [7.774, 7.05, 19.495], [2.542, 5.377, 22.826], [0.299, 0.158, 13.882], [6.041, 7.5, 12.949], [6.346, 3.667, 20.93], [5.492, 2.104, 16.405], [8.193, 0.029, 16.673], [6.957, 0.259, 17.033], [9.04, 0.23, 17.667], [8.566, 10.117, 15.57], [2.3, 3.297, 14.509], [0.1, 8.937, 16.766], [1.144, 6.234, 16.256], [9.482, 2.051, 13.62], [9.166, 4.075, 15.659], [1.678, 5.321, 15.593], [6.821, 3.231, 14.408], [10.13, 1.096, 13.77], [1.882, 7.076, 16.976], [8.87, 5.133, 19.345], [9.259, 8.15, 18.733], [6.221, 3.447, 13.349]]}, "structure_after_r2SCAN": {"cell_angstrom": [10.5, 10.5, 30.0], "elements": "O O Si Si O O O O O Si O O O Si Si Si O O Si O Si O O Si O Si O Si O O O O O O O Si Si O Si O Si Si Si O O O Si Si O Si O O O O Si O O Si O O O O O O Si O O O O O Si O Hf O O O O Hf Hf Hf O O O O O Hf O Hf O Hf O O O O Hf Hf O O Hf O O O Hf Hf Hf O O O O Hf O O Hf O O Hf Hf O O O O O O O O Hf O Hf O O O O Hf O O O Hf Hf O Hf O O Hf O O O O Sr C O O O Sr Sr C O Sr O O C O O O C", "tags": "01011100010100111110101100111011011000000010000101000001101110110101001122121222111121212111222212121112122211222112112212211112111212212221121211111111111111111111", "positions_angstrom": [[4.548, 9.423, 6.4], [9.796, 3.707, 9.419], [1.286, 8.733, 9.009], [0.539, 0.859, 10.104], [3.786, 1.277, 11.111], [5.608, 2.426, 12.493], [8.358, 1.677, 8.57], [8.595, 7.397, 7.864], [8.01, 4.345, 7.675], [4.831, 6.723, 10.289], [7.079, 8.586, 5.911], [9.781, 0.163, 11.055], [4.397, 6.359, 8.787], [4.321, 5.8, 7.291], [5.988, 8.811, 12.005], [0.702, 1.197, 16.869], [8.862, 8.778, 9.775], [8.101, 5.753, 12.647], [9.361, 6.154, 11.689], [0.946, 1.65, 8.552], [9.367, 7.369, 9.216], [2.76, 8.645, 8.322], [5.952, 1.492, 9.799], [3.136, 4.541, 11.126], [8.089, 6.135, 5.684], [7.242, 4.876, 6.331], [7.543, 9.321, 11.892], [4.446, 2.168, 9.889], [1.153, -0.362, 17.024], [6.336, 0.711, 5.428], [5.193, 8.297, 10.645], [1.83, 4.444, 10.1], [6.229, 2.314, 7.468], [5.231, 10.115, 12.594], [3.623, 6.121, 11.184], [0.662, 1.818, 6.942], [0.393, 9.435, 6.334], [3.767, 2.085, 8.402], [6.037, 2.273, 5.87], [2.039, 2.406, 6.366], [8.977, 3.139, 8.139], [6.831, 1.205, 8.468], [4.503, 1.084, 12.578], [0.237, 0.528, 6.036], [6.647, 10.227, 7.847], [4.456, 2.57, 5.729], [3.451, 2.866, 6.985], [9.049, 9.188, 11.304], [1.895, 8.942, 5.893], [0.428, 3.815, 10.568], [9.952, 2.892, 6.857], [6.951, 3.549, 5.359], [3.434, 4.455, 7.267], [9.718, 8.455, 5.741], [8.378, 7.651, 6.276], [-0.207, 1.584, 15.62], [0.687, 2.226, 11.035], [3.227, 8.516, 6.748], [9.743, 7.77, 11.979], [10.36, 4.847, 11.766], [3.707, 1.296, 13.928], [3.613, 6.975, 6.42], [5.762, 4.621, 12.922], [6.206, 5.955, 10.75], [6.135, 9.835, 6.35], [8.879, 6.163, 10.146], [0.512, 7.299, 9.186], [2.776, 3.966, 12.536], [0.296, 9.447, 7.948], [5.799, 5.492, 6.724], [6.523, 5.958, 12.334], [1.43, 9.951, 10.11], [0.655, -0.651, 22.84], [4.49, 8.103, 22.361], [5.65, 6.329, 20.757], [-0.713, -0.647, 24.313], [7.86, 1.5, 19.586], [8.492, 1.099, 23.94], [0.655, 6.349, 22.839], [8.492, 8.098, 23.943], [1.979, 2.261, 16.868], [6.87, 2.584, 16.971], [0.462, -0.606, 20.561], [3.138, 6.358, 20.38], [4.535, 6.352, 24.319], [1.768, 6.303, 18.803], [7.347, -0.651, 24.369], [1.736, 2.966, 18.865], [1.767, 1.099, 22.557], [9.694, 4.714, 20.268], [5.633, 4.773, 18.706], [5.34, 1.157, 18.703], [-0.712, 6.352, 24.314], [7.347, 2.85, 24.367], [3.24, 8.098, 23.944], [5.904, 6.349, 22.845], [2.56, 1.029, 19.004], [-0.76, 4.605, 22.356], [6.77, -0.403, 18.977], [7.015, 1.1, 22.557], [8.465, 9.686, 20.107], [5.676, -0.534, 20.716], [4.248, 4.628, 20.218], [0.655, 2.849, 22.84], [4.371, 8.053, 20.207], [7.346, 6.348, 24.37], [4.536, -0.649, 24.318], [7.016, 4.6, 22.556], [3.063, 8.043, 18.53], [4.116, 1.114, 20.322], [7.018, 8.099, 22.557], [4.536, 2.851, 24.319], [3.239, 4.599, 23.945], [0.013, 1.54, 18.375], [0.166, 2.826, 20.635], [3.24, 1.098, 23.946], [1.845, 9.609, 18.951], [0.438, 4.622, 18.711], [-0.759, 8.104, 22.357], [4.489, 4.604, 22.362], [0.472, 6.328, 20.62], [-0.713, 2.851, 24.312], [2.095, 2.85, 24.367], [0.51, 8.04, 18.729], [4.337, 3.721, 10.324], [6.68, 2.953, 18.826], [3.036, 2.948, 20.471], [5.904, -0.652, 22.846], [3.21, 9.703, 20.502], [8.38, 6.343, 20.727], [2.949, 4.587, 18.538], [2.095, -0.651, 24.368], [9.54, 7.98, 20.135], [-0.76, 1.104, 22.355], [1.768, 8.1, 22.553], [5.981, 8.129, 18.932], [8.491, 4.599, 23.942], [5.904, 2.85, 22.845], [4.489, 1.105, 22.361], [9.643, 0.974, 20.2], [9.552, 5.851, 15.982], [2.094, 6.349, 24.367], [7.035, 6.28, 19.217], [1.767, 4.6, 22.555], [-0.656, -0.45, 13.767], [6.029, 7.41, 12.909], [5.579, 2.899, 20.689], [4.849, 1.478, 16.177], [7.384, -0.76, 16.43], [6.159, -0.512, 16.806], [8.263, -0.508, 17.385], [7.721, 9.265, 15.34], [1.725, 2.751, 14.18], [-0.636, 8.263, 16.486], [0.296, 5.518, 16.044], [8.396, 1.367, 13.727], [8.639, 3.419, 15.668], [0.671, 4.458, 15.471], [6.193, 3.15, 14.518], [9.134, 0.471, 13.815], [1.133, 6.305, 16.681], [8.145, 4.371, 19.064], [8.52, 7.38, 18.453], [5.867, 3.37, 13.352]]}, "run_times": ["melt and quench of 2 cells with the learned potential PET-MAD, 64 runs (164 atoms): 3,120 to 6,365 s each on 4 vCPUs (AMD EPYC, Intel Xeon).", "r²SCAN relaxation, 126 runs (164 atoms): 110 to 1,113 s each on 16 vCPUs (AMD EPYC, Intel Xeon).", "HSE06 single point, 4 runs (164 atoms): 417 to 576 s each on 16 vCPUs (AMD EPYC)."]}